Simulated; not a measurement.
{"formula": "Cs4U3S10", "space_group": "Cmcm", "property": "Bader charges", "method": {"name": "r²SCAN+rVV10, with Bader's analysis of the density", "program": "our DFT code", "known_error": "In our tests on over 100 crystals, our DFT code's and VASP's mean charges of an element differed by 0.01 e in the median, and by about 0.3 e at most, in perchlorates, where our DFT code's match a calculation with all the electrons."}, "notes": ["Sites are numbered by element in the order of the structure's list, and are given only where an element's atoms differ by 0.05 e or more.", "A Bader charge is not an oxidation state: in a salt it's usually smaller, and in an alloy it also counts how the atoms share the space.", "Our own script averages the atoms' charges, and gives any maximum of the density on a bond between two like atoms of a non-metal or metalloid to those atoms.", "The remaining notes are on the crystal's structure and ground state.", "A partly filled 5f shell has several states in r²SCAN, and a calculation can end in one that is up to 0.1 eV per atom above the lowest, with another gap and another ranking of the magnetic orders. An order of the 5f electrons can distort a crystal far more here than it really does: in our tests it strained a cubic one by 3.5%.", "The ground state's moments on uranium are the spins alone, without the orbital moments that spin–orbit coupling brings. The real moments on uranium, and their order, may be quite different, or they may vanish.", "r²SCAN puts the filled 5f levels of uranium too high and the empty ones too low, so the real gap may be much wider than r²SCAN's.", "r²SCAN+rVV10 can choose the wrong magnetic order, or give one to a crystal that really has none."], "values": {"mean_charges_e": {"Cs": 0.82, "U": 2.17, "S": -0.98}, "charges_of_unlike_sites_e": {"S1": -1.01, "S2": -0.99, "S3": -0.96, "S4": -0.92, "S5": -1.0, "S6": -0.97}, "mean_basin_volumes_Å3": {"Cs": 36.4, "U": 18.1, "S": 31.0}}, "structure": {"cell": {"a": 7.376, "b": 37.985, "c": 7.376}, "sites": [["Cs", "4c", 0, 0.0459, 0.25], ["Cs", "4c", 0, 0.1818, 0.25], ["Cs", "4c", 0, 0.3182, 0.25], ["Cs", "4c", 0, 0.4541, 0.25], ["U", "4c", 0, 0.6121, 0.25], ["U", "4c", 0, 0.75, 0.25], ["U", "4c", 0, 0.8874, 0.25], ["S", "4c", 0, 0.5472, 0.25], ["S", "4c", 0, 0.6815, 0.25], ["S", "4c", 0, 0.8191, 0.25], ["S", "4c", 0, 0.9516, 0.25], ["S", "8d", 0.25, 0.25, 0], ["S", "16h", 0.246, 0.1137, 0.5039]], "relaxed_in": "r²SCAN+rVV10", "starting_structure": "a calculated one from the Alexandria database"}, "ground_state": {"method": "r²SCAN+rVV10", "program": "our DFT code", "energy_above_hull_meV_per_atom": null, "magnetic_order": "antiferromagnetic"}, "notes_on_the_results": {"notes": ["The remaining notes are on the crystal's structure and ground state.", "The crystal's structure is within 0.1 Å of space group I4/mmm.", "The crystal's relaxation began in space group I4/mmm with 17 atoms in the primitive cell, and didn't keep that symmetry.", "The f electrons can settle in several states here, and a plain start needn't reach the lowest. So after a first relaxation and search of the magnetic orders, our DFT code searched for it, on coarse settings and with no symmetry imposed. The r²SCAN+rVV10 structure and order were then found again, starting from that search's orbitals. A lower state may still exist, as in a larger cell. The crystal isn't compared with competing phases, since their orbitals weren't searched in that way. The ground state wasn't run with spin–orbit coupling, since such a run can't be started from chosen orbitals here."]}, "run_times": {"this_property": ["Our DFT code, r²SCAN+rVV10 single point with Bader charges (34 atoms, 40 k-points, spin-polarised): 8.2 min on 16 vCPUs (Intel Xeon)."]}}